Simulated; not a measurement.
{"formula": "FeCuP", "space_group": "P4/nmm", "property": "electric field gradients and quadrupole couplings", "method": {"name": "r²SCAN", "program": "dft", "known_error": "In our tests on 74 crystals, none a known magnet or with a U, 83 quadrupole couplings lay typically 10% from the measured ones, but small ones can be far off, and in four salts with nearly degenerate d orbitals Fe's Mössbauer splittings were mostly 1.6 to 3 times too large."}, "notes": ["The gradients are for atoms at rest. Vzz is the tensor's principal value of largest size. A coupling is the size of eQVzz/h, for the isotope's tabulated quadrupole moment Q (Stone, IAEA, INDC(NDS)-0833, 2021).", "The gradients are those of the magnetic state, whose order, uneven filling of the orbitals or slight distortion can give a site a gradient or an asymmetry that the structure's symmetry forbids. Where it makes a site's atoms differ, the largest is given. An NQR line leaves out the hyperfine field of that order, which would split it.", "The remaining notes are on the crystal's structure and ground state.", "r²SCAN puts the magnetic metals Cr, Fe and Co too low in energy beside many of their compounds, so one that has been made can seem unstable, most of all where that element is among its competing phases.", "In square sheets of Fe in tetrahedra, r²SCAN gives moments that are too large, and often a gap. Real crystals with such sheets are mostly metals, with smaller moments or, as in FeSe and LiFeAs, no magnetic order.", "r²SCAN can give a metal moments that are too large, or that the real one lacks, and can choose the wrong order."], "caution": "Some of these results are doubtful; see the notes after them.", "structure": {"origin_choice": 2, "cell": {"a": 3.607, "c": 5.548}, "sites": [["Fe", "2a", 0.75, 0.25, 0], ["Cu", "2c", 0.25, 0.25, 0.3516], ["P", "2c", 0.25, 0.25, 0.7591]], "relaxed_in": "r²SCAN", "starting_structure": "a guess, made by putting other elements into a known structure and scaling its cell"}, "values": {"sites": {"Fe": {"Vzz_1e21_V_per_m2": -0.66, "asymmetry": 0.43}, "Cu": {"Vzz_1e21_V_per_m2": -3.75, "asymmetry": 0.04, "Vzz_axis": "along c (towards a neighbouring P)", "isotope": "63Cu", "quadrupole_coupling_size_MHz": 20.0, "highest_NQR_line_MHz": 9.98}, "P": {"Vzz_1e21_V_per_m2": -3.05, "asymmetry": 0.47}}}, "ground_state": {"method": "r²SCAN", "program": "dft", "energy_above_hull_meV_per_atom": 114, "magnetic_order": "antiferromagnetic"}, "notes_on_the_results": {"notes": ["By Löwdin's projections, Cu's d orbitals hold 9.73 electrons, and dxy + dx²−y² − (dxz + dyz)/2 − dz² is +0.05, with z along the axis of Vzz. These counts move charge from anions to cations, so they compare only between sites with like neighbours, and to about 0.03 electron. A positive imbalance makes Vzz more positive, but uneven p orbitals, which aren't counted, often outweigh it.", "At Fe and P, a coarser mesh of k-points may change the gradient by up to a quarter, or by 0.04 × 10²¹ V/m² where it is small.", "The remaining notes are on the crystal's structure and ground state.", "In its magnetic order, a distortion strains the crystal by up to 1.3%, which is averaged out in the structure that is given."]}, "run_times": {"this_property": ["r²SCAN single point with electric field gradients, 2 runs (12 atoms, spin-polarised): 34 s (588 k-points) and 74 s (1,296 k-points) on 16 vCPUs (Intel Xeon).", "r²SCAN single point (12 atoms, 588 k-points, spin-polarised): 28 s on 16 vCPUs (AMD EPYC).", "Together these used 36 vCPU-minutes."]}}